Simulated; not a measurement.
{"formula": "MnF3", "space_group": "P-1", "property": "Bader charges", "method": {"name": "r²SCAN+U (U = 1.7 eV on Mn), with Bader's analysis of the density", "program": "our DFT code", "known_error": "In our tests on over 100 crystals, our DFT code's and VASP's mean charges of an element differed by 0.01 e in the median, and by about 0.3 e at most, in perchlorates, where our DFT code's match a calculation with all the electrons."}, "notes": ["A Bader charge is not an oxidation state: in a salt it's usually smaller, and in an alloy it also counts how the atoms share the space.", "Our own script averages the atoms' charges, and gives any maximum of the density on a bond between two like atoms of a non-metal or metalloid to those atoms.", "The remaining notes are on the crystal's structure and ground state.", "In our tests on five chlorides and bromides, the gap in r²SCAN with a U was up to 1.5 eV too narrow. We have tested no fluoride, whose gap may be several eV too narrow.", "r²SCAN+U can choose the wrong magnetic order, or give one to a crystal that really has none.", "With a U, an order of the d orbitals can distort a crystal far more than it really does."], "caution": "The crystal's structure or ground state is in some doubt; see the notes after the results.", "values": {"mean_charges_e": {"Mn": 2.09, "F": -0.7}, "mean_basin_volumes_Å3": {"Mn": 7.5, "F": 14.5}}, "structure": {"cell": {"a": 5.145, "b": 5.341, "c": 7.57, "alpha": 89.69, "beta": 87.96, "gamma": 89.31}, "sites": [["Mn", "1a", 0, 0, 0], ["Mn", "1b", 0, 0, 0.5], ["Mn", "1e", 0.5, 0.5, 0], ["Mn", "1h", 0.5, 0.5, 0.5], ["F", "2i", 0.0953, 0.0168, 0.2665], ["F", "2i", 0.1845, 0.2884, 0.9551], ["F", "2i", 0.2059, 0.3135, 0.5476], ["F", "2i", 0.3017, 0.807, 0.9495], ["F", "2i", 0.309, 0.7956, 0.5465], ["F", "2i", 0.4047, 0.5213, 0.2332]], "relaxed_in": "r²SCAN+U (U = 1.7 eV on Mn)", "starting_structure": "a calculated one from the Materials Project"}, "ground_state": {"method": "r²SCAN+U", "program": "our DFT code", "energy_above_hull_meV_per_atom": 0, "magnetic_order": "ferromagnetic"}, "notes_on_the_results": {"notes": ["The remaining notes are on the crystal's structure and ground state.", "The crystal's relaxation moved far from the starting structure.", "The crystal's relaxation began in space group P2_1/m with 16 atoms in the primitive cell, and didn't keep that symmetry.", "The gap depends on the magnetic order: on the k-points of the final runs in r²SCAN+U, an order with opposed spins at +13.8 meV per Mn has a gap about 1.0 eV wider than the given order's."]}, "run_times": {"this_property": ["Our DFT code, r²SCAN+U single point with Bader charges (16 atoms, 192 k-points, spin-polarised): 49 s on 16 vCPUs (AMD EPYC)."]}}